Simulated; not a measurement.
{"formula": "Tl4VCl7", "space_group": "C2/m", "property": "electric field gradients and quadrupole couplings", "method": {"name": "r²SCAN+U+rVV10 (U = 1 eV on V)", "program": "dft", "known_error": "In our tests on 74 crystals, none a known magnet or with a U, 83 quadrupole couplings lay typically 10% from the measured ones, but small ones can be far off, and in four salts with nearly degenerate d orbitals Fe's Mössbauer splittings were mostly 1.6 to 3 times too large."}, "notes": ["The gradients are for atoms at rest. Vzz is the tensor's principal value of largest size. A coupling is the size of eQVzz/h, for the isotope's tabulated quadrupole moment Q (Stone, IAEA, INDC(NDS)-0833, 2021). A site's number counts its element's sites in the structure's order.", "Spin–orbit coupling is left out, which can move the gradients at and beside Tl. In our tests it moved some heavy elements' by next to nothing, and Bi's in Bi₂Se₃ by over half.", "We haven't compared a gradient at Tl1 and Tl2 with measurement, so the known error doesn't cover it.", "The gradients are those of the magnetic state, whose order, uneven filling of the orbitals or slight distortion can give a site a gradient or an asymmetry that the structure's symmetry forbids. Where it makes a site's atoms differ, the largest is given. An NQR line leaves out the hyperfine field of that order, which would split it.", "The remaining notes are on the crystal's structure and ground state.", "In our tests on five chlorides and bromides, the gap in r²SCAN with a U was up to 1.5 eV too narrow.", "r²SCAN+U+rVV10 can choose the wrong magnetic order, or give one to a crystal that really has none."], "caution": "The crystal's structure or ground state is in some doubt; see the notes after the results.", "structure": {"cell": {"a": 19.979, "b": 4.918, "c": 7.179, "beta": 104.04}, "sites": [["Tl", "4i", 0.3169, 0, 0.7627], ["Tl", "4i", 0.4212, 0, 0.3567], ["V", "2a", 0, 0, 0], ["Cl", "2b", 0, 0.5, 0], ["Cl", "4i", 0.061, 0, 0.3258], ["Cl", "4i", 0.1073, 0, 0.9138], ["Cl", "4i", 0.2752, 0, 0.3134]], "relaxed_in": "r²SCAN+U+rVV10 (U = 1 eV on V)", "starting_structure": "a calculated one from the Alexandria database"}, "values": {"sites": {"Tl1": {"Vzz_1e21_V_per_m2": 9.32, "asymmetry": 0.32}, "Tl2": {"Vzz_1e21_V_per_m2": -13.5, "asymmetry": 0.23}, "V": {"Vzz_1e21_V_per_m2": -5.23, "asymmetry": 0.16, "isotope": "51V", "quadrupole_coupling_size_MHz": 6.57, "highest_NQR_line_MHz": 1.41}, "Cl1": {"Vzz_1e21_V_per_m2": 13.4, "asymmetry": 0.21, "Vzz_axis": "along b (towards a neighbouring V)", "isotope": "35Cl", "quadrupole_coupling_size_MHz": 26.5, "highest_NQR_line_MHz": 13.3}, "Cl2": {"Vzz_1e21_V_per_m2": 8.78, "asymmetry": 0.07, "Vzz_axis": "towards a neighbouring V", "isotope": "35Cl", "quadrupole_coupling_size_MHz": 17.4, "highest_NQR_line_MHz": 8.68}, "Cl3": {"Vzz_1e21_V_per_m2": 7.28, "asymmetry": 0.02, "Vzz_axis": "towards a neighbouring V", "isotope": "35Cl", "quadrupole_coupling_size_MHz": 14.4, "highest_NQR_line_MHz": 7.19}, "Cl4": {"Vzz_1e21_V_per_m2": 2.42, "asymmetry": 0.54, "Vzz_axis": "towards a neighbouring Tl", "isotope": "35Cl", "quadrupole_coupling_size_MHz": 4.79, "highest_NQR_line_MHz": 2.51}}}, "ground_state": {"method": "r²SCAN+U+rVV10", "program": "dft", "energy_above_hull_meV_per_atom": 40, "magnetic_order": "antiferromagnetic"}, "notes_on_the_results": {"notes": ["By Löwdin's projections, Cl1's p orbital along the axis of Vzz holds 1.71 electrons, and the two across it 1.89 each on average; Cl2's p orbital along the axis of Vzz holds 1.72 electrons, and the two across it 1.86 each on average; Cl3's p orbital along the axis of Vzz holds 1.74 electrons, and the two across it 1.83 each on average. These counts move charge from anions to cations, so they compare only between sites with like neighbours, and to about 0.03 electron. In our tests an imbalance of under 0.2 electron followed the gradient poorly.", "The remaining notes are on the crystal's structure and ground state.", "The electrons with a U may settle in several states, and this is the lowest that a search found in this cell."]}, "run_times": {"this_property": ["r²SCAN+U+rVV10 single point with electric field gradients (24 atoms, 60 k-points, spin-polarised): 42 s on 16 vCPUs (AMD EPYC).", "r²SCAN+U+rVV10 single point (24 atoms, 60 k-points, spin-polarised): 87 s on 16 vCPUs (Intel Xeon).", "Together these used 34 vCPU-minutes."]}}